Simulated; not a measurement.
{"formula": "Y3ZnGa3Ge2", "space_group": "P-62m", "property": "electric field gradients and quadrupole couplings", "method": {"name": "r²SCAN", "program": "dft", "known_error": "In our tests on 74 crystals, 83 quadrupole couplings of various elements lay typically 10% from the measured ones, and within 25% four times in five, though small ones can be far off."}, "notes": ["The gradients are for atoms at rest. Vzz is the tensor's principal value of largest size. A coupling is the size of eQVzz/h, for the isotope's tabulated quadrupole moment Q (Stone, IAEA, INDC(NDS)-0833, 2021)."], "caution": "Some of these results are doubtful; see the notes after them.", "values": {"sites": {"Y": {"Vzz_1e21_V_per_m2": 3.47, "asymmetry": 0.39}, "Zn": {"Vzz_1e21_V_per_m2": -2.09, "asymmetry": 0.0, "isotope": "67Zn", "quadrupole_coupling_size_MHz": 6.17, "highest_NQR_line_MHz": 1.85}, "Ga": {"Vzz_1e21_V_per_m2": -3.62, "asymmetry": 0.44, "Vzz_axis": "along c", "isotope": "69Ga", "quadrupole_coupling_size_MHz": 15.0, "highest_NQR_line_MHz": 7.73}, "Ge": {"Vzz_1e21_V_per_m2": -11.0, "asymmetry": 0.0, "isotope": "73Ge", "quadrupole_coupling_size_MHz": 52.0, "highest_NQR_line_MHz": 8.66}}}, "structure": {"cell": {"a": 7.097, "c": 4.122}, "sites": [["Y", "3f", 0.3979, 0, 0], ["Zn", "1a", 0, 0, 0], ["Ga", "3g", 0.7561, 0, 0.5], ["Ge", "2d", "1/3", "2/3", 0.5]], "relaxed_in": "r²SCAN", "starting_structure": "a calculated one from the Alexandria database"}, "ground_state": {"method": "r²SCAN", "program": "dft", "energy_above_hull_meV_per_atom": 86, "magnetic_order": "none"}, "notes_on_the_results": {"notes": ["By Löwdin's projections, Ga's p orbital along the axis of Vzz holds 0.93 electrons, and the two across it 0.72 each on average. These counts move charge from anions to cations, so they compare only between sites with like neighbours, and to about 0.03 electron. In our tests such counts followed large changes of a gradient, but not always those of about 10%.", "At Y, Zn and Ge, a coarser mesh of k-points may change the gradient by up to a quarter, or by 0.04 × 10²¹ V/m² where it is small."]}, "run_times": {"this_property": ["r²SCAN single point with electric field gradients (9 atoms, 2,880 k-points): 23 s on 16 vCPUs (AMD EPYC).", "r²SCAN single point with electric field gradients (9 atoms, 1,296 k-points): 59 s on 4 vCPUs (AMD EPYC).", "r²SCAN single point (9 atoms, 588 k-points): 36 s on 4 vCPUs (AMD EPYC).", "Together these used 12 vCPU-minutes."]}}